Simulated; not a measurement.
{"material": "Sn(100) on W₂C(101) (ζ-Fe₂N structure)", "family": "metal films on conducting carbides and nitrides", "design": {"metal": "Sn(100)", "substrate": "W2C(101)"}, "interface": "Sn(100) on W₂C(101) (ζ-Fe₂N structure)", "metal_structure": "β-tin", "model": "A clean film on a clean face, at 0 K. It is strained to a common cell with at least six of its atoms to a layer, and never to a smaller one or a multiple of that, even where the two lattices match, so it usually meets the face at many different sites. The work of adhesion is the work to part them, or twice the metal's surface energy if that is less. The contact angle follows from it by the Young–Dupré equation.", "method": "r²SCAN+rVV10 with PAW at 450 eV, in the DFT code. The learned potential PET-MAD searched for the face's reconstruction and the film's placing, and DFT relaxed the lowest that it found, with the ceramic's lower half held and the film's outer layers rigid. There is no dipole correction. Each material's crystal and surface energy, and an insulator's band edges, were calculated once beforehand, and aren't among this design's timed runs.", "check_against_measurements": {"summary": "The work of adhesion was compared with published wetting, mostly read at second hand (Samsonov 1980, Xiao 1996, Nicholas 1998, Frage 2002, and others). Nearly all is of liquid drops, whose works were divided by 0.78, the median ratio of the liquids' measured tensions to the calculated surface energies. Only six pairs on these crystals were scored, too few for a verdict. Changes between Ag, Cu, Co and Ni on TiN were 0.89 J/m² off, against 1.68 for predicting none. The one change of substrate was 2.7 J/m² off, against a single doubtful angle for Co on ZrN, so the least change is supported only for a change of metal. On TiN and TiC, Ag, Cu, Co and Sn came out 0.5 to 1.2 J/m² too high. Pairs that reacted in the laboratory or were disputed were left out, though some are allowed here, such as Co on TiC. The angle was not scored, and the height is unchecked. Those six are all on the rock salt structure. Two that were found later, Cu on Mo₂C and Ag on Ti₂SnC, were missed by 0.1 and 0.2 J/m². The second was calculated to wet fully, so its value is just twice silver's surface energy. The other structures are unchecked, as are films of Sb, Bi and compounds.", "properties": {"work of adhesion": {"bar": "missed, with an error in a change of 1.30 J/m² where at most 0.45 was allowed, on 4 independent changes where 8 were needed", "least_change_taken_as_resolved": "1.5 J/m²"}}}, "caution": "Some of these results are doubtful; see the notes after them.", "work_of_adhesion_J_per_m2": 1.19, "work_to_part_J_per_m2": 2.42, "work_to_part_before_sides_relax_J_per_m2": 3.24, "work_to_part_by_PET_MAD_J_per_m2": 2.08, "given_back_as_sides_relax_J_per_m2": {"film": 0.37, "ceramic": 0.45}, "contact_angle_degrees": 0, "metal_surface_energy_J_per_m2": 0.59, "ceramic_surface_energy_mean_of_both_faces_J_per_m2": 3.32, "first_layer_above_highest_ceramic_atom_angstrom": 1.92, "first_layer_to_nearest_ceramic_atom": {"Sn–W": {"least_angstrom": 2.8, "mean_angstrom": 2.92, "film_atoms": 14, "film_atoms_near_the_least": 13, "near_means_within_angstrom": 0.35}, "Sn–C": {"least_angstrom": 2.47, "mean_angstrom": 3.05, "film_atoms": 14, "film_atoms_near_the_least": 3, "near_means_within_angstrom": 0.35}}, "in_the_top_angstrom_of_a_cell_of_the_bare_face": "2 C and 4 W", "area_angstrom2": 127.6, "film_principal_strains": [0.0336, -0.0474], "angle_as_laid_between_film_shortest_in_plane_bond_and_face_shortest_repeat_degrees": 13.9, "k_mesh": [4, 1, 1], "crystals": ["W₂C is indexed in Pbcn, with a = 4.710 Å, b = 6.064 Å, c = 5.195 Å, as DFT relaxed it. It started from the Materials Project's entry mp-2034, which PET-MAD relaxed first."], "structure_relaxed_by_PET_MAD": {"cell_angstrom": [[0.0, 6.064, 0.0], [-21.038, 0.0, 0.0], [0.0, 0.0, 31.319]], "elements": ["W", "W", "W", "W", "W", "W", "C", "C", "C", "C", "C", "C", "W", "W", "W", "W", "W", "W", "W", "W", "W", "W", "W", "W", "C", "C", "C", "C", "C", "C", "W", "W", "W", "W", "W", "W", "W", "W", "W", "W", "W", "W", "C", "C", "C", "C", "C", "C", "W", "W", "W", "W", "W", "W", "W", "W", "W", "W", "W", "W", "C", "C", "C", "C", "C", "C", "W", "W", "W", "W", "W", "W", "W", "W", "W", "W", "W", "W", "C", "C", "C", "C", "C", "C", "W", "W", "W", "W", "W", "W", "W", "W", "W", "W", "W", "W", "C", "C", "C", "C", "C", "C", "W", "W", "W", "W", "W", "W", "Sn", "Sn", "Sn", "Sn", "Sn", "Sn", "Sn", "Sn", "Sn", "Sn", "Sn", "Sn", "Sn", "Sn", "Sn", "Sn", "Sn", "Sn", "Sn", "Sn", "Sn", "Sn", "Sn", "Sn", "Sn", "Sn", "Sn", "Sn", "Sn", "Sn", "Sn", "Sn", "Sn", "Sn", "Sn", "Sn", "Sn", "Sn", "Sn", "Sn", "Sn", "Sn", "Sn", "Sn", "Sn", "Sn", "Sn", "Sn", "Sn", "Sn", "Sn", "Sn", "Sn", "Sn", "Sn", "Sn"], "positions_angstrom": [[-6.372, 2.267, 5.741], [-13.385, 2.267, 5.741], [-20.397, 2.267, 5.741], [-6.339, 5.299, 5.764], [-13.352, 5.299, 5.764], [-20.364, 5.299, 5.764], [-1.356, 5.298, 5.712], [-8.369, 5.298, 5.712], [-15.381, 5.298, 5.712], [-4.879, 3.778, 5.5], [-11.891, 3.778, 5.5], [-18.904, 3.778, 5.5], [-3.344, 5.158, 6.175], [-10.357, 5.158, 6.175], [-17.37, 5.158, 6.175], [-3.362, 2.391, 6.168], [-10.374, 2.391, 6.168], [-17.387, 2.391, 6.168], [-1.201, 3.766, 7.194], [-8.213, 3.766, 7.194], [-15.226, 3.766, 7.194], [-1.197, 0.742, 7.227], [-8.21, 0.742, 7.227], [-15.222, 0.742, 7.227], [-3.292, 0.749, 7.456], [-10.305, 0.749, 7.456], [-17.317, 0.749, 7.456], [-8.389, 2.243, 5.686], [-15.402, 2.243, 5.686], [-1.377, 2.243, 5.686], [-5.376, 0.762, 7.699], [-12.389, 0.762, 7.699], [-19.402, 0.762, 7.699], [-5.358, 3.75, 7.8], [-12.371, 3.75, 7.8], [-19.383, 3.75, 7.8], [-3.115, 2.262, 8.934], [-10.128, 2.262, 8.934], [-17.14, 2.262, 8.934], [-3.112, 5.309, 8.939], [-10.125, 5.309, 8.939], [-17.138, 5.309, 8.939], [-1.658, 3.768, 9.224], [-8.67, 3.768, 9.224], [-15.683, 3.768, 9.224], [-5.175, 5.33, 9.216], [-12.188, 5.33, 9.216], [-19.2, 5.33, 9.216], [-0.227, 5.319, 9.477], [-7.24, 5.319, 9.477], [-14.252, 5.319, 9.477], [-0.185, 2.287, 9.523], [-7.198, 2.287, 9.523], [-14.21, 2.287, 9.523], [-5.057, 3.765, 10.665], [-12.086, 3.764, 10.662], [-19.081, 3.756, 10.64], [-4.996, 0.732, 10.733], [-12.016, 0.726, 10.731], [-19.022, 0.726, 10.719], [-0.086, 0.728, 10.947], [-7.095, 0.734, 10.961], [-14.11, 0.74, 10.958], [-3.599, 2.29, 11.025], [-10.61, 2.299, 10.999], [-17.618, 2.289, 11.008], [-2.179, 0.747, 11.26], [-9.188, 0.755, 11.247], [-16.2, 0.747, 11.243], [-2.121, 3.772, 11.287], [-9.136, 3.784, 11.286], [-16.14, 3.777, 11.283], [-6.986, 2.297, 12.387], [-14.014, 2.3, 12.394], [-21.018, 2.279, 12.368], [-6.938, 5.332, 12.493], [-13.972, 5.332, 12.484], [-20.97, 5.315, 12.462], [-2.012, 5.31, 12.749], [-9.048, 5.322, 12.747], [-16.055, 5.31, 12.746], [-5.518, 3.78, 12.747], [-12.557, 3.799, 12.763], [-19.543, 3.77, 12.69], [-4.101, 5.322, 12.966], [-11.156, 5.371, 12.948], [-18.14, 5.328, 12.935], [-4.019, 2.305, 13.101], [-11.076, 2.332, 13.046], [-18.047, 2.297, 13.064], [-1.786, 3.721, 14.14], [-8.846, 3.724, 14.106], [-15.914, 3.708, 14.137], [-1.876, 0.782, 14.205], [-8.95, 0.811, 14.145], [-15.939, 0.816, 14.152], [-0.398, 2.227, 14.51], [-7.45, 2.217, 14.545], [-14.462, 2.256, 14.511], [-3.914, 0.764, 14.518], [-10.976, 0.715, 14.493], [-17.941, 0.734, 14.479], [-5.931, 0.756, 14.59], [-13.004, 0.743, 14.662], [-19.954, 0.74, 14.577], [-6.052, 3.733, 14.756], [-13.153, 3.836, 14.78], [-20.022, 3.712, 14.69], [-5.121, 8.283, 17.065], [-8.203, 8.352, 16.948], [-10.895, 8.676, 15.979], [-13.559, 8.26, 17.253], [-16.547, 8.354, 16.682], [-19.434, 8.234, 17.026], [-23.276, 8.29, 16.701], [-6.318, 5.422, 17.055], [-9.177, 5.324, 16.529], [-12.064, 5.388, 16.993], [-15.159, 5.32, 16.486], [-18.222, 5.142, 16.383], [-21.558, 5.342, 16.411], [-24.594, 5.01, 16.053], [-3.312, 5.3, 19.951], [-6.323, 5.281, 19.93], [-9.346, 5.303, 19.921], [-12.445, 5.31, 19.91], [-15.414, 5.301, 19.531], [-18.454, 5.266, 19.799], [-21.462, 5.274, 19.312], [-3.427, 8.334, 20.219], [-6.45, 8.326, 19.887], [-9.566, 8.335, 20.016], [-12.59, 8.35, 20.033], [-15.717, 8.333, 19.823], [-18.721, 8.294, 20.088], [-21.642, 8.306, 19.162], [-4.877, 8.329, 22.885], [-7.882, 8.329, 22.885], [-10.888, 8.329, 22.885], [-13.893, 8.329, 22.885], [-16.899, 8.329, 22.885], [-19.904, 8.329, 22.885], [-22.909, 8.329, 22.885], [-5.628, 5.297, 22.885], [-8.634, 5.297, 22.885], [-11.639, 5.297, 22.885], [-14.645, 5.297, 22.885], [-17.65, 5.297, 22.885], [-20.655, 5.297, 22.885], [-23.661, 5.297, 22.885], [-3.374, 5.297, 25.819], [-6.38, 5.297, 25.819], [-9.385, 5.297, 25.819], [-12.39, 5.297, 25.819], [-15.396, 5.297, 25.819], [-18.401, 5.297, 25.819], [-21.407, 5.297, 25.819], [-4.126, 8.329, 25.819], [-7.131, 8.329, 25.819], [-10.136, 8.329, 25.819], [-13.142, 8.329, 25.819], [-16.147, 8.329, 25.819], [-19.153, 8.329, 25.819], [-22.158, 8.329, 25.819]]}, "structure_relaxed_by_DFT": {"cell_angstrom": [[0.0, 6.064, 0.0], [-21.038, 0.0, 0.0], [0.0, 0.0, 31.319]], "elements": ["W", "W", "W", "W", "W", "W", "C", "C", "C", "C", "C", "C", "W", "W", "W", "W", "W", "W", "W", "W", "W", "W", "W", "W", "C", "C", "C", "C", "C", "C", "W", "W", "W", "W", "W", "W", "W", "W", "W", "W", "W", "W", "C", "C", "C", "C", "C", "C", "W", "W", "W", "W", "W", "W", "W", "W", "W", "W", "W", "W", "C", "C", "C", "C", "C", "C", "W", "W", "W", "W", "W", "W", "W", "W", "W", "W", "W", "W", "C", "C", "C", "C", "C", "C", "W", "W", "W", "W", "W", "W", "W", "W", "W", "W", "W", "W", "C", "C", "C", "C", "C", "C", "W", "W", "W", "W", "W", "W", "Sn", "Sn", "Sn", "Sn", "Sn", "Sn", "Sn", "Sn", "Sn", "Sn", "Sn", "Sn", "Sn", "Sn", "Sn", "Sn", "Sn", "Sn", "Sn", "Sn", "Sn", "Sn", "Sn", "Sn", "Sn", "Sn", "Sn", "Sn", "Sn", "Sn", "Sn", "Sn", "Sn", "Sn", "Sn", "Sn", "Sn", "Sn", "Sn", "Sn", "Sn", "Sn", "Sn", "Sn", "Sn", "Sn", "Sn", "Sn", "Sn", "Sn", "Sn", "Sn", "Sn", "Sn", "Sn", "Sn"], "positions_angstrom": [[-6.372, 2.267, 5.741], [-13.385, 2.267, 5.741], [-20.397, 2.267, 5.741], [-6.339, 5.299, 5.764], [-13.352, 5.299, 5.764], [-20.364, 5.299, 5.764], [-1.356, 5.298, 5.712], [-8.369, 5.298, 5.712], [-15.381, 5.298, 5.712], [-4.879, 3.778, 5.5], [-11.891, 3.778, 5.5], [-18.904, 3.778, 5.5], [-3.344, 5.158, 6.175], [-10.357, 5.158, 6.175], [-17.37, 5.158, 6.175], [-3.362, 2.391, 6.168], [-10.374, 2.391, 6.168], [-17.387, 2.391, 6.168], [-1.201, 3.766, 7.194], [-8.213, 3.766, 7.194], [-15.226, 3.766, 7.194], [-1.197, 0.742, 7.227], [-8.21, 0.742, 7.227], [-15.222, 0.742, 7.227], [-3.292, 0.749, 7.456], [-10.305, 0.749, 7.456], [-17.317, 0.749, 7.456], [-8.389, 2.243, 5.686], [-15.402, 2.243, 5.686], [-1.377, 2.243, 5.686], [-5.376, 0.762, 7.699], [-12.389, 0.762, 7.699], [-19.402, 0.762, 7.699], [-5.358, 3.75, 7.8], [-12.371, 3.75, 7.8], [-19.383, 3.75, 7.8], [-3.115, 2.262, 8.934], [-10.128, 2.262, 8.934], [-17.14, 2.262, 8.934], [-3.112, 5.309, 8.939], [-10.125, 5.309, 8.939], [-17.138, 5.309, 8.939], [-1.658, 3.768, 9.224], [-8.67, 3.768, 9.224], [-15.683, 3.768, 9.224], [-5.175, 5.33, 9.216], [-12.188, 5.33, 9.216], [-19.2, 5.33, 9.216], [-0.227, 5.319, 9.477], [-7.24, 5.319, 9.477], [-14.252, 5.319, 9.477], [-0.185, 2.287, 9.523], [-7.198, 2.287, 9.523], [-14.21, 2.287, 9.523], [-5.038, 3.765, 10.67], [-12.056, 3.765, 10.663], [-19.055, 3.749, 10.645], [-4.979, 0.726, 10.73], [-11.994, 0.719, 10.735], [-19.001, 0.724, 10.726], [-0.063, 0.743, 10.94], [-7.073, 0.75, 10.951], [-14.087, 0.746, 10.947], [-3.575, 2.291, 11.024], [-10.592, 2.295, 11.002], [-17.588, 2.284, 11.016], [-2.153, 0.749, 11.243], [-9.158, 0.758, 11.235], [-16.176, 0.737, 11.227], [-2.115, 3.806, 11.279], [-9.143, 3.807, 11.272], [-16.135, 3.796, 11.267], [-6.969, 2.309, 12.404], [-13.993, 2.316, 12.38], [-21.007, 2.307, 12.369], [-6.918, 5.366, 12.486], [-13.95, 5.358, 12.487], [-20.95, 5.355, 12.467], [-1.974, 5.345, 12.752], [-9.013, 5.35, 12.727], [-16.02, 5.34, 12.74], [-5.499, 3.801, 12.729], [-12.539, 3.808, 12.735], [-19.532, 3.791, 12.677], [-4.067, 5.357, 12.918], [-11.122, 5.375, 12.905], [-18.119, 5.354, 12.893], [-3.994, 2.338, 13.065], [-11.05, 2.335, 13.025], [-18.035, 2.312, 13.054], [-1.761, 3.765, 14.143], [-8.804, 3.732, 14.038], [-15.915, 3.723, 14.086], [-1.862, 0.809, 14.204], [-8.93, 0.834, 14.121], [-15.949, 0.82, 14.159], [-0.37, 2.266, 14.469], [-7.438, 2.233, 14.593], [-14.468, 2.274, 14.442], [-3.891, 0.755, 14.487], [-10.947, 0.688, 14.458], [-17.938, 0.69, 14.462], [-5.901, 0.803, 14.495], [-12.986, 0.761, 14.588], [-19.943, 0.765, 14.54], [-6.05, 3.75, 14.706], [-13.116, 3.785, 14.76], [-20.004, 3.739, 14.67], [-5.201, 8.308, 17.029], [-8.362, 8.278, 17.264], [-10.808, 8.775, 15.917], [-13.475, 8.247, 17.201], [-16.536, 8.366, 16.662], [-19.429, 8.23, 17.004], [-23.315, 8.255, 16.714], [-6.289, 5.479, 16.994], [-9.104, 5.311, 16.517], [-11.992, 5.445, 16.923], [-15.093, 5.263, 16.353], [-18.31, 5.183, 16.504], [-21.57, 5.384, 16.377], [-24.605, 4.907, 16.013], [-3.306, 5.26, 19.829], [-6.318, 5.302, 19.845], [-9.332, 5.247, 19.826], [-12.414, 5.261, 19.806], [-15.375, 5.32, 19.364], [-18.428, 5.299, 19.728], [-21.431, 5.364, 19.315], [-3.326, 8.289, 20.114], [-6.328, 8.346, 19.907], [-9.523, 8.289, 20.082], [-12.596, 8.304, 20.016], [-15.695, 8.35, 19.616], [-18.657, 8.329, 20.064], [-21.572, 8.399, 19.117], [-4.998, 8.323, 22.777], [-8.004, 8.323, 22.777], [-11.009, 8.323, 22.777], [-14.015, 8.323, 22.777], [-17.02, 8.323, 22.777], [-20.026, 8.323, 22.777], [-23.031, 8.323, 22.777], [-5.75, 5.291, 22.777], [-8.755, 5.291, 22.777], [-11.761, 5.291, 22.777], [-14.766, 5.291, 22.777], [-17.772, 5.291, 22.777], [-20.777, 5.291, 22.777], [-23.782, 5.291, 22.777], [-3.496, 5.291, 25.711], [-6.501, 5.291, 25.711], [-9.507, 5.291, 25.711], [-12.512, 5.291, 25.711], [-15.517, 5.291, 25.711], [-18.523, 5.291, 25.711], [-21.528, 5.291, 25.711], [-4.247, 8.323, 25.711], [-7.253, 8.323, 25.711], [-10.258, 8.323, 25.711], [-13.263, 8.323, 25.711], [-16.269, 8.323, 25.711], [-19.274, 8.323, 25.711], [-22.28, 8.323, 25.711]]}, "work_of_adhesion_is_capped": "The calculated work to part is larger than the metal's own work of cohesion, so the work of adhesion is the latter. The work to part is the interface's, and a margin of under about 0.1 J/m² doesn't settle which would break first.", "notes_on_the_results": {"warnings": ["The first layer has been pulled out of shape. For 1 of its 14 Sn, the nearest atom of the film's other layers is 4.39 Å away, against 3.03 Å as it was laid. Parting the film just behind that layer wasn't calculated.", "Relaxed from where they part, the two sides would give 2.47 J/m². The work to part is less, since a side lies lower when it's relaxed as it was first made."]}, "run_times": ["search of a film's placings with PET-MAD (164 atoms): 174 s on 16 vCPUs (AMD EPYC).", "r²SCAN+rVV10 relaxation of a slab, 5 runs (56 to 164 atoms): 62 to 1,061 s each on 16 vCPUs (Intel Xeon)."]}